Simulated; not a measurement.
{"formula": "Pb4O2(SO4)(OH)2", "space_group": "P-1", "property": "effective masses", "method": {"name": "r²SCAN+rVV10 without spin–orbit coupling or phonons, as the bare bands' conductivity masses, averaged over each edge's carriers at 300 K", "program": "The DFT code and BoltzTraP2 26.3.1", "known_error": "In our tests against HSE06 with spin–orbit coupling, r²SCAN's mean masses were 8% off for the electrons of 12 semiconductors and 13% off for the holes of nine, which were mostly too light."}, "notes": ["A carrier's mass is the harmonic mean over directions.", "The distance to the next band is the least at one k-point, among the states within 0.1 eV of the edge.", "Spin–orbit coupling on its heavy atoms can change the masses markedly.", "Values are capped at 50 mₑ. A heavier mass is only rough, and the interpolation's noise can make it far too light.", "Coordinates of k are in the reciprocal axes of the conventional cell.", "The remaining notes are on the crystal's structure and ground state.", "The gap in r²SCAN+rVV10 is typically 20 to 30% too narrow, by our tests."], "caution": "Some of these results are doubtful; see the notes after them.", "structure": {"cell": {"a": 6.315, "b": 7.399, "c": 10.263, "alpha": 74.94, "beta": 79.34, "gamma": 87.71}, "sites": [["Pb", "2i", 0.1775, 0.0034, 0.1804], ["Pb", "2i", 0.2305, 0.4896, 0.1768], ["Pb", "2i", 0.2297, 0.6136, 0.5327], ["Pb", "2i", 0.2476, 0.117, 0.5059], ["H", "2i", 0.1339, 0.7127, 0.8367], ["H", "2i", 0.4585, 0.8387, 0.788], ["S", "2i", 0.2956, 0.2329, 0.8258], ["O", "2i", 0.041, 0.7446, 0.7692], ["O", "2i", 0.113, 0.8986, 0.414], ["O", "2i", 0.125, 0.3051, 0.7414], ["O", "2i", 0.1399, 0.4171, 0.407], ["O", "2i", 0.2639, 0.3135, 0.9453], ["O", "2i", 0.2785, 0.0262, 0.8693], ["O", "2i", 0.3998, 0.2025, 0.2475], ["O", "2i", 0.4901, 0.7092, 0.2617]], "relaxed_in": "r²SCAN+rVV10", "starting_structure": "a calculated one from the Materials Project"}, "values": {"electron_mass_mₑ": 0.89, "electron_masses_by_direction_mₑ": {"at 15° from the normal to the ac plane": 0.61, "at 10° from c": 0.88, "at 15° from a": 1.7}, "electron_density_of_states_mass_mₑ": 0.95, "effective_density_of_conduction_states_at_300_K_per_cm3": 2.3e+19, "conduction_bottom_at": "zone-boundary point k = (0.5, 0, 0)", "distance_to_the_next_conduction_band_eV": 0.37, "hole_mass_mₑ": 2.0, "hole_masses_by_direction_mₑ": {"along a": 0.79, "along b": 4.3, "normal to the ab plane": "over 50"}, "hole_density_of_states_mass_mₑ": 3.9, "effective_density_of_valence_states_at_300_K_per_cm3": 1.9e+20, "valence_top_at": "Γ", "distance_to_the_next_valence_band_eV": 0.31}, "ground_state": {"method": "r²SCAN+rVV10", "program": "dft", "energy_above_hull_meV_per_atom": 0, "magnetic_order": "none"}, "notes_on_the_results": {"notes": ["Holes, whose edge lies at Γ: 0.79 mₑ along a, 4.28 along b and 200 normal to the ab plane, with a harmonic mean of 1.99. Their density-of-states mass, with all bands and valleys, is 3.89 mₑ. At the edge's own wavevector, the next band lies 0.64 eV lower. Among the states within 0.1 eV of the edge, that vertical distance falls to about 0.31 eV.", "With spin–orbit coupling the valence top is at the zone-boundary point k = (0, 0, 0.5), so the holes' masses may differ from these."]}, "run_times": {"this_property": ["r²SCAN+rVV10 single point with band energies, 6 runs (30 atoms, 24 k-points): from 14 s (bands at 1 k-point) to 54 s (bands at 270 k-points) on 16 vCPUs (AMD EPYC), summing to 3.8 min.", "BoltzTraP2, band interpolation and Boltzmann transport (30 atoms, 5 bands, 592 irreducible k-points): 9 s on 4 vCPUs (AMD EPYC).", "Together these used 61 vCPU-minutes."]}}